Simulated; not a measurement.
{"material": "Ag(111) on Mo₂N(101) (anti-anatase structure)", "family": "metal films on conducting carbides and nitrides", "design": {"metal": "Ag(111)", "substrate": "Mo2N(101)"}, "interface": "Ag(111) on Mo₂N(101) (anti-anatase structure)", "metal_structure": "fcc", "model": "A clean film on a clean face, at 0 K. It is strained to a common cell with at least six of its atoms to a layer, and never to a smaller one or a multiple of that, even where the two lattices match, so it usually meets the face at many different sites. The work of adhesion is the work to part them, or twice the metal's surface energy if that is less. The contact angle follows from it by the Young–Dupré equation.", "method": "r²SCAN+rVV10 with PAW at 450 eV, in the DFT code. The learned potential PET-MAD searched for the face's reconstruction and the film's placing, and DFT relaxed the lowest that it found, with the ceramic's lower half held and the film's outer layers rigid. There is no dipole correction. Each material's crystal and surface energy, and an insulator's band edges, were calculated once beforehand, and aren't among this design's timed runs.", "check_against_measurements": {"summary": "The work of adhesion was compared with published wetting, mostly read at second hand (Samsonov 1980, Xiao 1996, Nicholas 1998, Frage 2002, and others). Nearly all is of liquid drops, whose works were divided by 0.78, the median ratio of the liquids' measured tensions to the calculated surface energies. Only six pairs on these crystals were scored, too few for a verdict. Changes between Ag, Cu, Co and Ni on TiN were 0.89 J/m² off, against 1.68 for predicting none. The one change of substrate was 2.7 J/m² off, against a single doubtful angle for Co on ZrN, so the least change is supported only for a change of metal. On TiN and TiC, Ag, Cu, Co and Sn came out 0.5 to 1.2 J/m² too high. Pairs that reacted in the laboratory or were disputed were left out, though some are allowed here, such as Co on TiC. The angle was not scored, and the height is unchecked. Those six are all on the rock salt structure. Two that were found later, Cu on Mo₂C and Ag on Ti₂SnC, were missed by 0.1 and 0.2 J/m². The second was calculated to wet fully, so its value is just twice silver's surface energy. The other structures are unchecked, as are films of Sb, Bi and compounds.", "properties": {"work of adhesion": {"bar": "missed, with an error in a change of 1.30 J/m² where at most 0.45 was allowed, on 4 independent changes where 8 were needed", "least_change_taken_as_resolved": "1.5 J/m²"}}}, "work_of_adhesion_J_per_m2": 1.92, "work_to_part_J_per_m2": 1.92, "work_to_part_before_sides_relax_J_per_m2": 2.04, "work_to_part_by_PET_MAD_J_per_m2": 1.47, "given_back_as_sides_relax_J_per_m2": {"film": 0.05, "ceramic": 0.08}, "contact_angle_degrees": 57, "metal_surface_energy_J_per_m2": 1.24, "ceramic_surface_energy_mean_of_both_faces_J_per_m2": 2.63, "first_layer_above_highest_ceramic_atom_angstrom": 2.14, "first_layer_to_nearest_ceramic_atom": {"Ag–Mo": {"least_angstrom": 2.76, "mean_angstrom": 2.91, "film_atoms": 8, "film_atoms_near_the_least": 8, "near_means_within_angstrom": 0.35}, "Ag–N": {"least_angstrom": 2.27, "mean_angstrom": 2.82, "film_atoms": 8, "film_atoms_near_the_least": 3, "near_means_within_angstrom": 0.35}}, "in_the_top_angstrom_of_a_cell_of_the_bare_face": "1 N and 1 Mo", "area_angstrom2": 57.2, "film_principal_strains": [0.0184, -0.0243], "angle_as_laid_between_film_shortest_in_plane_bond_and_face_shortest_repeat_degrees": 22.9, "k_mesh": [5, 2, 1], "crystals": ["Mo₂N is indexed in I41/amd, with a = 4.248 Å, c = 7.903 Å, as DFT relaxed it. It started from the Crystallography Open Database's entry 1541975, which PET-MAD relaxed first."], "structure_relaxed_by_PET_MAD": {"cell_angstrom": [[-3.146, 3.839, 0.0], [-8.599, -7.678, 0.0], [0.0, 0.0, 30.533]], "elements": ["Mo", "Mo", "Mo", "N", "N", "N", "N", "N", "N", "Mo", "Mo", "Mo", "Mo", "Mo", "Mo", "Mo", "Mo", "Mo", "Mo", "Mo", "Mo", "N", "N", "N", "N", "N", "N", "Mo", "Mo", "Mo", "Mo", "Mo", "Mo", "Mo", "Mo", "Mo", "Mo", "Mo", "Mo", "N", "N", "N", "N", "N", "N", "Mo", "Mo", "Mo", "Mo", "Mo", "Mo", "Mo", "Mo", "Mo", "Ag", "Ag", "Ag", "Ag", "Ag", "Ag", "Ag", "Ag", "Ag", "Ag", "Ag", "Ag", "Ag", "Ag", "Ag", "Ag", "Ag", "Ag", "Ag", "Ag", "Ag", "Ag", "Ag", "Ag", "Ag", "Ag", "Ag", "Ag", "Ag", "Ag", "Ag", "Ag"], "positions_angstrom": [[-7.178, -3.659, 5.693], [-0.397, 0.18, 5.693], [-5.361, 0.18, 5.693], [-6.268, -1.743, 5.5], [-8.086, -5.582, 5.5], [-4.451, 2.096, 5.5], [-8.862, -2.866, 6.407], [-2.081, 0.973, 6.407], [-3.898, -2.866, 6.407], [-7.908, -0.969, 6.519], [-9.726, -4.809, 6.519], [-2.945, -0.969, 6.519], [-7.304, -5.95, 7.386], [-3.668, 1.728, 7.386], [-5.486, -2.111, 7.386], [-7.795, -3.372, 8.244], [-1.014, 0.467, 8.244], [-5.978, 0.467, 8.244], [-5.272, -4.564, 9.161], [-10.236, -4.564, 9.161], [-3.454, -0.724, 9.161], [-9.44, -2.593, 9.241], [-2.659, 1.246, 9.241], [-4.477, -2.593, 9.241], [-6.956, -3.756, 10.17], [-0.175, 0.083, 10.17], [-5.139, 0.083, 10.17], [-6.135, -1.795, 10.222], [-7.953, -5.634, 10.222], [-4.318, 2.044, 10.222], [-8.643, -2.963, 11.185], [-1.864, 0.903, 11.156], [-3.694, -2.967, 11.195], [-5.896, -4.275, 12.023], [-10.915, -4.246, 12.027], [-4.083, -0.415, 11.997], [-6.666, -1.547, 12.938], [-8.539, -5.34, 12.933], [-1.796, -1.478, 12.896], [-7.579, -3.485, 12.941], [-0.869, 0.411, 12.934], [-5.763, 0.356, 12.908], [-9.004, -1.596, 15.672], [-2.74, 2.279, 15.746], [-3.852, -1.509, 15.646], [-9.166, -2.768, 13.983], [-2.484, 1.26, 13.927], [-4.142, -2.767, 14.037], [-6.576, -3.908, 14.701], [-11.729, -3.734, 14.709], [-4.729, -0.1, 14.686], [-7.115, -1.473, 15.505], [-9.357, -5.151, 15.47], [-1.892, -1.581, 15.532], [-4.197, 1.442, 18.036], [-1.545, 0.524, 17.77], [-6.351, -0.397, 17.96], [-3.731, -1.386, 17.939], [-8.525, -2.41, 17.912], [-5.877, -3.285, 17.713], [-10.691, -4.238, 17.948], [-8.02, -5.231, 17.918], [-2.097, -1.008, 20.267], [-2.579, 1.843, 20.313], [-4.256, -2.953, 20.281], [-4.745, -0.086, 20.342], [-6.38, -4.864, 20.256], [-6.891, -2.013, 20.261], [-8.544, -6.79, 20.288], [-9.041, -3.91, 20.296], [-3.114, 0.282, 22.68], [-0.466, -0.678, 22.68], [-5.264, -1.638, 22.68], [-2.616, -2.598, 22.68], [-7.413, -3.558, 22.68], [-4.766, -4.518, 22.68], [-9.563, -5.477, 22.68], [-6.915, -6.437, 22.68], [-4.163, 1.561, 25.033], [-1.515, 0.602, 25.033], [-6.312, -0.358, 25.033], [-3.664, -1.318, 25.033], [-8.462, -2.278, 25.033], [-5.814, -3.238, 25.033], [-10.612, -4.198, 25.033], [-7.964, -5.157, 25.033]]}, "structure_relaxed_by_DFT": {"cell_angstrom": [[-3.146, 3.839, 0.0], [-8.599, -7.678, 0.0], [0.0, 0.0, 30.533]], "elements": ["Mo", "Mo", "Mo", "N", "N", "N", "N", "N", "N", "Mo", "Mo", "Mo", "Mo", "Mo", "Mo", "Mo", "Mo", "Mo", "Mo", "Mo", "Mo", "N", "N", "N", "N", "N", "N", "Mo", "Mo", "Mo", "Mo", "Mo", "Mo", "Mo", "Mo", "Mo", "Mo", "Mo", "Mo", "N", "N", "N", "N", "N", "N", "Mo", "Mo", "Mo", "Mo", "Mo", "Mo", "Mo", "Mo", "Mo", "Ag", "Ag", "Ag", "Ag", "Ag", "Ag", "Ag", "Ag", "Ag", "Ag", "Ag", "Ag", "Ag", "Ag", "Ag", "Ag", "Ag", "Ag", "Ag", "Ag", "Ag", "Ag", "Ag", "Ag", "Ag", "Ag", "Ag", "Ag", "Ag", "Ag", "Ag", "Ag"], "positions_angstrom": [[-7.178, -3.659, 5.693], [-0.397, 0.18, 5.693], [-5.361, 0.18, 5.693], [-6.268, -1.743, 5.5], [-8.086, -5.582, 5.5], [-4.451, 2.096, 5.5], [-8.862, -2.866, 6.407], [-2.081, 0.973, 6.407], [-3.898, -2.866, 6.407], [-7.908, -0.969, 6.519], [-9.726, -4.809, 6.519], [-2.945, -0.969, 6.519], [-7.304, -5.95, 7.386], [-3.668, 1.728, 7.386], [-5.486, -2.111, 7.386], [-7.795, -3.372, 8.244], [-1.014, 0.467, 8.244], [-5.978, 0.467, 8.244], [-5.272, -4.564, 9.161], [-10.236, -4.564, 9.161], [-3.454, -0.724, 9.161], [-9.44, -2.593, 9.241], [-2.659, 1.246, 9.241], [-4.477, -2.593, 9.241], [-6.956, -3.756, 10.17], [-0.175, 0.083, 10.17], [-5.139, 0.083, 10.17], [-6.135, -1.795, 10.222], [-7.953, -5.634, 10.222], [-4.318, 2.044, 10.222], [-8.627, -2.955, 11.166], [-1.843, 0.908, 11.124], [-3.662, -2.96, 11.174], [-5.904, -4.257, 12.008], [-10.908, -4.249, 12.015], [-4.093, -0.411, 11.994], [-6.716, -1.531, 12.934], [-8.573, -5.352, 12.889], [-1.84, -1.46, 12.855], [-7.613, -3.513, 12.947], [-0.891, 0.38, 12.919], [-5.787, 0.328, 12.941], [-9.049, -1.635, 15.665], [-2.825, 2.257, 15.708], [-3.871, -1.538, 15.649], [-9.214, -2.81, 13.987], [-2.542, 1.23, 13.865], [-4.17, -2.757, 14.04], [-6.577, -3.926, 14.689], [-11.774, -3.705, 14.718], [-4.736, -0.093, 14.708], [-7.158, -1.536, 15.476], [-9.452, -5.171, 15.467], [-1.896, -1.566, 15.508], [-4.185, 1.419, 17.985], [-1.521, 0.519, 17.717], [-6.342, -0.391, 17.874], [-3.71, -1.389, 17.911], [-8.529, -2.406, 17.884], [-5.883, -3.273, 17.628], [-10.68, -4.228, 17.915], [-8.02, -5.231, 17.848], [-2.086, -1.01, 20.196], [-2.575, 1.833, 20.233], [-4.259, -2.97, 20.198], [-4.741, -0.098, 20.268], [-6.38, -4.858, 20.183], [-6.883, -2.008, 20.176], [-8.539, -6.786, 20.226], [-9.039, -3.913, 20.23], [-3.107, 0.282, 22.571], [-0.459, -0.678, 22.571], [-5.257, -1.638, 22.571], [-2.609, -2.597, 22.571], [-7.406, -3.557, 22.571], [-4.758, -4.517, 22.571], [-9.556, -5.477, 22.571], [-6.908, -6.437, 22.571], [-4.156, 1.562, 24.924], [-1.508, 0.602, 24.924], [-6.305, -0.358, 24.924], [-3.657, -1.318, 24.924], [-8.455, -2.277, 24.924], [-5.807, -3.237, 24.924], [-10.605, -4.197, 24.924], [-7.957, -5.157, 24.924]]}, "run_times": ["search of a film's placings with PET-MAD (86 atoms): 57 s on 16 vCPUs (AMD EPYC).", "r²SCAN+rVV10 relaxation of a slab, 5 runs (32 to 86 atoms): 50 to 147 s each on 16 vCPUs (AMD EPYC)."]}